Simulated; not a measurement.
{"formula": "Ca6Ag16N", "space_group": "Im-3m", "property": "electric field gradients and quadrupole couplings", "method": {"name": "r²SCAN", "program": "dft", "known_error": "In our tests on 74 crystals, 83 quadrupole couplings of various elements lay typically 10% from the measured ones, and within 25% four times in five, though small ones can be far off."}, "notes": ["The gradients are for atoms at rest. Vzz is the tensor's principal value of largest size. A coupling is the size of eQVzz/h, for the isotope's tabulated quadrupole moment Q (Stone, IAEA, INDC(NDS)-0833, 2021). A site's number counts its element's sites in the structure's order."], "caution": "Some of these results are doubtful; see the notes after them.", "values": {"sites": {"Ca": {"Vzz_1e21_V_per_m2": -3.84, "asymmetry": 0.0, "Vzz_axis": "along ⟨100⟩ (towards a neighbouring N)", "isotope": "43Ca", "quadrupole_coupling_size_MHz": 3.78, "highest_NQR_line_MHz": 0.811}, "Ag1": {"Vzz_1e21_V_per_m2": 11.3, "asymmetry": 0.0}, "Ag2": {"Vzz_1e21_V_per_m2": 6.79, "asymmetry": 0.79}, "N": {"Vzz_1e21_V_per_m2": 0.0}}}, "structure": {"cell": {"a": 9.782}, "sites": [["Ca", "12e", 0.2553, 0, 0], ["Ag", "8c", 0.25, 0.25, 0.25], ["Ag", "24h", 0, 0.3467, 0.3467], ["N", "2a", 0, 0, 0]], "relaxed_in": "r²SCAN", "starting_structure": "a measured one from the Crystallography Open Database"}, "ground_state": {"method": "r²SCAN", "program": "dft", "energy_above_hull_meV_per_atom": 0, "magnetic_order": "none"}, "notes_on_the_results": {"notes": ["Among the atoms of Ca, Vzz lies along 3 different directions.", "At Ag1 and Ag2, a coarser mesh of k-points may change the gradient by up to a quarter, or by 0.04 × 10²¹ V/m² where it is small."]}, "run_times": {"this_property": ["r²SCAN single point with electric field gradients (23 atoms, 8×8×8 k-mesh): 18 s on 16 vCPUs (AMD EPYC).", "r²SCAN single point with electric field gradients (23 atoms, 6×6×6 k-mesh): 31 s on 4 vCPUs (AMD EPYC).", "Together these used 6.9 vCPU-minutes."]}}